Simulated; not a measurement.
{"material": "amorphous Hf₈₈Sr₁₂ oxynitride with 21% N", "family": "amorphous high-κ oxides", "design": {"base": "Hf", "second": "Sr", "second_percent": 12, "third": null, "third_percent": 0, "fourth": null, "fourth_percent": 0, "nitrogen": 21}, "nominal_atomic_percent": {"Hf": 32.58, "N": 13.23, "O": 49.76, "Sr": 4.44}, "method": "One cell of this glass, which learned potentials quenched from the melt and DFT then relaxed. One cell's values scatter about the glass's. Springs kept the hot anions from pairing. So fast a quench leaves more disorder than a real glass has, and the composition may really crystallise or unmix. VASP then calculated the cells in r²SCAN+rVV10 at one k-point, without spin. A cell counts as relaxed if no force is over 0.15 eV/Å. A learned potential proposes how the ions follow a strain or a field, and directions in which it slides are pinned. That can leave one cell's modulus a fifth too high. The moduli are Voigt's averages, an upper bound. Neighbours are counted within 1.32 times the cation's usual distance to its three nearest anions, and their means are over the cations. The mean bond length averages each kind of bond's median. The formation energy is from the elements' crystals and molecules, whose runs had their own cutoff and k-meshes, with no correction. The electrons' responses are plain r²SCAN's. The spectrum is of independent electrons on a finer mesh, with the empty bands raised by HSE06's shift. Tauc's line is fitted where α is 30,000 to 200,000 per cm, and no gap is given where it ends well below the cells' lowest transitions. The index is at 633 nm, from ε∞ in a finite field, with that spectrum's dispersion.", "check_against_measurements": {"summary": "Against measurements on dense films and bulk glasses of oxides and oxynitrides, this method's mean error, and its root-mean-square error in a change, were: density 1% low and 5% (45 cases); Young's modulus 18% low and 21% (29 cases); index 1% high and 3% (34 cases); dielectric constant κ 3% low and 37% (76 cases); Tauc gap 13% low and 23% (31 cases, and 1 with no value). Over amorphous materials of all sorts, they were 1% high and 2% for 50 bond lengths, and 1% high and 13% for 53 coordination numbers. No formation energy or thermal conductivity was compared.", "properties": {"density": {"bar": "met", "least_change_taken_as_resolved": "12%"}, "Young's modulus": {"bar": "missed, with an error in a change of 21% (23% among films), against a bar of 11% and 64% for predicting no change", "least_change_taken_as_resolved": "26%"}, "refractive index": {"bar": "missed, with an error in a change of 4.1% among films, against a bar of 3.5% and 19% for predicting no change", "least_change_taken_as_resolved": "7%"}, "dielectric constant κ": {"bar": "missed, with an error in a change of 37% (45% among films), against a bar of 15% and 90% for predicting no change", "least_change_taken_as_resolved": "57%"}, "Tauc gap": {"bar": "missed, with an error in a change of 23%, against a bar of 9% and 39% for predicting no change", "least_change_taken_as_resolved": "26%"}, "mean bond length": {"bar": "missed, with an error in a change of 2.7% among films, against a bar of 2% and 22% for predicting no change", "least_change_taken_as_resolved": "4%"}, "mean coordination number": {"bar": "missed, with an error in a change of 13% (15% among films), against a bar of 10% and 69% for predicting no change", "least_change_taken_as_resolved": "17%"}}}, "atoms_in_the_cell": {"Hf": 34, "N": 14, "O": 52, "Sr": 5}, "density_g_per_cm3": 8.918, "youngs_modulus_gpa": 134.53, "mean_coordination": 6.154, "mean_bond_length_angstrom": 2.179, "formation_energy_ev_per_atom": -3.244, "bulk_modulus_gpa": 122.39, "shear_modulus_gpa": 51.082, "failures": [], "structure_from_the_learned_potential": {"cubic_cell_side_angstrom": 11.182, "positions_angstrom": {"Hf": [[3.538, 5.315, 7.246], [5.64, 6.539, 10.492], [3.034, 3.184, 4.22], [8.784, 0.711, 5.3], [1.242, 0.284, 6.358], [3.607, 10.299, 0.398], [5.759, 5.496, 4.656], [1.405, 8.475, 7.514], [8.689, 4.607, 10.037], [0.981, 8.604, 1.738], [10.75, 2.038, 0.303], [8.004, 4.923, 6.817], [2.776, 2.292, 0.711], [9.16, 9.964, 2.196], [10.233, 7.662, 10.485], [7.447, 1.457, 8.582], [7.734, 7.828, 7.638], [8.254, 6.477, 1.844], [6.79, 8.466, 4.606], [0.09, 0.851, 3.296], [1.173, 10.86, 9.671], [6.86, 9.604, 10.696], [4.271, 8.729, 8.584], [5.675, 2.708, 6.05], [5.496, 4.143, 1.517], [4.866, 7.822, 1.934], [4.23, 0.937, 8.62], [11.013, 3.334, 5.286], [5.293, 10.928, 5.865], [8.129, 3.601, 3.273], [9.573, 10.264, 8.574], [10.917, 5.694, 7.635], [5.551, 3.677, 9.448], [0.911, 2.944, 8.686]], "N": [[3.285, 7.37, 7.384], [6.638, 4.758, 10.908], [6.78, 5.292, 2.756], [7.457, 3.516, 8.396], [8.789, 6.158, 8.314], [9.696, 2.202, 4.094], [5.99, 1.015, 7.334], [9.278, 6.075, 0.112], [7.25, 6.735, 5.855], [1.285, 3.202, 10.749], [5.197, 7.346, 3.881], [0.34, 10.303, 7.808], [9.903, 4.748, 6.1], [1.673, 4.67, 7.845]], "O": [[5.069, 10.355, 9.855], [10.889, 1.178, 9.689], [0.018, 10.012, 2.964], [5.608, 4.751, 6.656], [8.498, 8.635, 9.613], [6.152, 7.911, 9.003], [5.49, 9.99, 4.124], [9.413, 5.043, 2.797], [1.847, 9.578, 5.782], [6.465, 9.317, 6.491], [9.247, 3.211, 0.212], [7.372, 3.814, 5.133], [4.501, 5.455, 9.138], [0.828, 7.125, 0.409], [9.177, 9.02, 7.038], [3.059, 8.655, 2.016], [1.574, 10.233, 0.491], [0.812, 7.334, 3.233], [9.961, 0.641, 1.651], [0.208, 2.17, 6.837], [5.794, 1.716, 9.833], [10.74, 11.167, 5.212], [4.092, 7.921, 10.552], [3.397, 3.516, 2.286], [8.887, 0.69, 7.316], [0.358, 7.233, 8.949], [7.955, 11.058, 9.697], [1.254, 4.173, 4.175], [6.848, 2.709, 2.019], [3.009, 0.76, 10.377], [1.575, 1.584, 4.55], [4.274, 2.953, 7.904], [5.365, 9.646, 1.165], [7.681, 10.471, 1.071], [4.011, 10.437, 7.365], [3.511, 5.142, 5.205], [1.008, 1.985, 1.879], [3.756, 0.665, 1.618], [4.283, 3.409, 11.102], [8.247, 8.059, 3.155], [10.422, 4.07, 8.958], [8.417, 10.316, 4.108], [0.504, 7.123, 6.347], [6.812, 1.194, 4.943], [9.978, 8.433, 1.246], [4.093, 1.552, 5.392], [10.718, 9.715, 10.182], [2.441, 9.339, 9.21], [6.762, 7.637, 0.665], [2.142, 1.134, 8.119], [4.517, 6.018, 1.056], [5.087, 3.54, 4.172]], "Sr": [[2.31, 5.892, 10.257], [6.014, 0.504, 2.516], [10.442, 8.53, 4.88], [0.465, 5.201, 2.075], [2.707, 7.52, 4.671]]}}, "structure_relaxed_by_dft": {"cubic_cell_side_angstrom": 11.195, "positions_angstrom": {"Hf": [[3.561, 5.285, 7.258], [5.661, 6.542, 10.517], [3.053, 3.181, 4.221], [8.819, 0.727, 5.317], [1.251, 0.285, 6.376], [3.605, 10.295, 0.401], [5.776, 5.498, 4.654], [1.408, 8.477, 7.529], [8.704, 4.607, 10.046], [0.977, 8.616, 1.737], [10.769, 2.026, 0.317], [7.993, 4.926, 6.822], [2.792, 2.282, 0.706], [9.169, 9.969, 2.205], [10.24, 7.678, 10.492], [7.44, 1.453, 8.604], [7.722, 7.847, 7.654], [8.291, 6.516, 1.854], [6.786, 8.47, 4.63], [0.094, 0.852, 3.301], [1.177, 10.869, 9.689], [6.864, 9.614, 10.705], [4.292, 8.754, 8.587], [5.698, 2.703, 6.039], [5.501, 4.136, 1.519], [4.878, 7.843, 1.929], [4.224, 0.945, 8.633], [11.06, 3.343, 5.301], [5.286, 10.942, 5.873], [8.155, 3.633, 3.247], [9.576, 10.278, 8.584], [10.922, 5.702, 7.635], [5.547, 3.676, 9.463], [0.899, 2.939, 8.692]], "N": [[3.293, 7.36, 7.418], [6.636, 4.751, 10.915], [6.81, 5.293, 2.755], [7.455, 3.51, 8.41], [8.801, 6.162, 8.309], [9.725, 2.223, 4.106], [5.977, 1.016, 7.343], [9.247, 6.104, 0.084], [7.246, 6.743, 5.857], [1.281, 3.178, 10.762], [5.207, 7.35, 3.882], [0.339, 10.309, 7.821], [9.907, 4.73, 6.113], [1.666, 4.665, 7.832]], "O": [[5.066, 10.37, 9.865], [10.88, 1.162, 9.713], [0.012, 10.022, 2.947], [5.635, 4.743, 6.659], [8.508, 8.65, 9.601], [6.165, 7.934, 9.04], [5.516, 10.007, 4.129], [9.448, 5.084, 2.778], [1.842, 9.582, 5.798], [6.409, 9.297, 6.531], [9.292, 3.247, 0.245], [7.39, 3.826, 5.116], [4.526, 5.465, 9.147], [0.816, 7.138, 0.404], [9.146, 9.057, 7.024], [3.056, 8.662, 1.988], [1.562, 10.245, 0.495], [0.823, 7.348, 3.241], [9.96, 0.658, 1.684], [0.184, 2.148, 6.851], [5.787, 1.706, 9.839], [10.762, 11.182, 5.215], [4.102, 7.933, 10.562], [3.405, 3.518, 2.283], [8.878, 0.687, 7.336], [0.359, 7.239, 8.958], [7.944, 11.058, 9.709], [1.284, 4.192, 4.181], [6.859, 2.715, 2.027], [3.002, 0.744, 10.393], [1.57, 1.603, 4.571], [4.264, 2.973, 7.911], [5.379, 9.662, 1.158], [7.698, 10.474, 1.066], [3.992, 10.465, 7.375], [3.535, 5.144, 5.216], [1.026, 1.965, 1.879], [3.769, 0.656, 1.622], [4.3, 3.385, 11.116], [8.261, 8.097, 3.186], [10.443, 4.085, 8.972], [8.442, 10.38, 4.1], [0.498, 7.131, 6.354], [6.833, 1.192, 4.982], [9.964, 8.414, 1.248], [4.094, 1.547, 5.39], [10.728, 9.718, 10.191], [2.452, 9.353, 9.216], [6.77, 7.653, 0.679], [2.131, 1.137, 8.141], [4.547, 6.027, 1.056], [5.101, 3.535, 4.17]], "Sr": [[2.315, 5.993, 10.222], [6.04, 0.504, 2.519], [10.47, 8.57, 4.901], [0.503, 5.201, 2.081], [2.706, 7.505, 4.694]]}}, "run_times": ["melt and quench on the learned potential PET-MAD-S 1.6 (with VASP's single points, to correct its pressure), 6 runs (97 to 105 atoms): 8,205 to 9,566 s each on 4 vCPUs (AMD EPYC).", "r²SCAN+rVV10 relaxation in VASP, 6 runs (97 to 105 atoms): 488 to 1,349 s each on 16 vCPUs (AMD EPYC, Intel Xeon).", "r²SCAN response to a field in VASP, 4 runs (97 to 105 atoms): 1,703 to 2,790 s each on 16 vCPUs (AMD EPYC).", "r²SCAN+rVV10 force constants in VASP, 4 runs (97 to 105 atoms): 564 to 662 s each on 16 vCPUs (AMD EPYC).", "r²SCAN+rVV10 elastic constants in VASP, 6 runs (97 to 105 atoms): 1,114 to 4,476 s each on 16 vCPUs (AMD EPYC).", "HSE06 levels in VASP, 4 runs (97 to 105 atoms): 319 to 508 s each on 16 vCPUs (AMD EPYC).", "r²SCAN optical spectrum in VASP, 4 runs (97 to 105 atoms): 680 to 1,052 s each on 16 vCPUs (AMD EPYC)."]}